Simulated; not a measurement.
{"formula": "YBi12O20", "space_group": "I23", "property": "relaxed structure and formation energy", "method": {"name": "r²SCAN", "program": "dft", "known_error": "On oxides and halides in our tests, it missed measured formation enthalpies by 0.07 eV per atom and volumes by 1% on average. Its competing phases and elements may have used any of our builds. Put on one zero, their energies agreed within 0.13 meV per atom in nine of ten, but about one magnetic run in fifty ended in another state."}, "notes": ["The hull is built from a list of measured and predicted phases of these elements, in the same method. Most of those were relaxed by a learned potential and then loosely by DFT, which in a few left the potential's cell as it was.", "In our tests the cohesive energies of 22 transition metals missed by 0.4 eV per atom on average, and a compound carries its elements' errors in proportion.", "Without spin–orbit coupling, which lowers free atoms of Tl, Pb, Bi and Po, the cohesive energy is too high.", "The states at the Fermi level are averaged over about 0.1 eV.", "A label such as O1 counts that element's sites, in the structure's order.", "The formation energy is relative to hcp Y (ferromagnetic in r²SCAN, unlike the real metal; the moments lower that metal by about 40 meV per Y atom), rhombohedral Bi and O₂ molecules.", "Our list of phases has no other structure of this formula, so none was compared.", "The relaxed crystal is itself among the listed phases, one from the Materials Project."], "caution": "Some of these results are doubtful; see the notes after them.", "values": {"formation_energy_eV_per_atom": -1.411, "energy_above_hull_meV_per_atom": 60, "cohesive_energy_eV_per_atom": 4.09, "band_gap_eV": 0.0, "states_at_fermi_level_per_eV_per_atom": 0.37, "unenhanced_sommerfeld_coefficient_mJ_per_K2_per_mol_of_atoms": 0.87, "density_g_per_cm3": 9.09, "volume_Å3_per_atom": 16.14, "magnetic_order": "none", "formation_energy_with_spin_orbit_eV_per_atom": -1.253, "band_gap_with_spin_orbit_eV": 0.0, "states_at_fermi_level_with_spin_orbit_per_eV_per_atom": 0.37, "dimensions_of_bonding": 3, "is_polar": false, "nearest_neighbours_Å": {"Bi–O": 2.06, "Y–O": 2.18}, "neighbours": {"Y": "8 O (4 at 2.18 and 4 at 2.98 Å) [distorted YO₈ cube]", "Bi": "5 O at 2.06 to 2.57 Å", "O1": "3 Bi at 2.27 Å and 1 Y at 2.98 Å", "O2": "1 Y at 2.18 Å and 3 Bi at 2.43 Å", "O3": "3 Bi (1 at 2.06, 1 at 2.29 and 1 at 2.57 Å, the nearest two 121° apart)"}, "shortest_distances_of_other_pairs_Å": {"Bi–Bi": 3.56, "Y–Bi": 3.7}, "lowest_mixture_of_other_formulas": [{"formula": "Bi2O3", "space_group": "P2_1/c", "share_of_atoms": 0.631, "formation_energy_eV_per_atom": -1.284, "structure_is_from": "the Materials Project"}, {"formula": "Y3Bi5O12", "space_group": "I-43m", "share_of_atoms": 0.202, "formation_energy_eV_per_atom": -2.28, "structure_is_by_analogy": true}, {"formula": "Bi4O7", "space_group": "P-1", "share_of_atoms": 0.167, "formation_energy_eV_per_atom": -1.197, "structure_is_from": "the Materials Project"}], "energy_above_that_mixture_meV_per_atom": 60}, "structure": {"cell": {"a": 10.213}, "sites": [["Y", "2a", 0, 0, 0], ["Bi", "24f", 0.0043, 0.1742, 0.3176], ["O", "8c", 0.1683, 0.1683, 0.1683], ["O", "8c", 0.3768, 0.3768, 0.3768], ["O", "24f", 0.0144, 0.3653, 0.7458]], "relaxed_in": "r²SCAN", "before_relaxation": {"source": "a calculated one from the Materials Project", "space_group": "I23", "cell": {"a": 10.359}, "sites": [["Y", "2a", 0, 0, 0], ["Bi", "24f", 0.0069, 0.176, 0.3182], ["O", "8c", 0.1759, 0.1759, 0.1759], ["O", "8c", 0.3779, 0.3779, 0.3779], ["O", "24f", 0.0092, 0.369, 0.7445]]}}, "notes_on_the_results": {"notes": ["A learned potential took the relaxation's first steps, and DFT finished it. Its relaxation looked for no distortion of lower symmetry, except any that an order of spins or orbitals brings. A separate calculation of its harmonic phonons, in the same method, gave an imaginary mode. That may mean that the crystal would distort at 0 K, but in a metal or a magnet it can also be only an error of that calculation. These values are for the structure as given.", "The values with spin–orbit coupling rest on a further run, with no atom moved. All the others leave it out. In our tests on four compounds of Pb, formation energies lay 0.12 eV per atom below measured enthalpies on average without the coupling, and 0.03 below with it. The coupling's change in the states at the Fermi level is only rough, above all near a band's edge, since its tetrahedra aren't corrected for the bands' curvature. The states vary steeply with energy near the Fermi level, so their average can be far from the density at that level itself.", "Through its 8 O, Y shares edges with 12 Bi. Through its 5 O, Bi shares edges with 1 Y and 1 Bi, and corners with 8 Bi (Bi–O–Bi 111 to 121°).", "No lower state came from starting with parallel spins.", "Its Fermi level lies about 0.1 eV below a gap of about 2.4 eV, with 1 hole between them for every 33 atoms. A functional without exact exchange, or a high symmetry, can spread out a carrier that the real crystal traps."]}, "run_times": {"relaxation_and_ground_state": ["The learned potential PET-MAD, first guess at the structure, which DFT may not use (33 atoms): 19 s on 4 vCPUs (AMD EPYC).", "r²SCAN single point, 4 runs (33 atoms): from 17 s (32 k-points, light settings) to 46 s (3×3×3 k-mesh, spin-polarised) on 4 vCPUs (AMD EPYC), summing to 2.2 min.", "r²SCAN single point, 2 runs (33 atoms, 6×6×6 k-mesh): 23 s and 1.8 min (spin-polarised) on 16 vCPUs (AMD EPYC).", "r²SCAN relaxation (33 atoms, 5×5×5 k-mesh, 5 steps): 28 s on 16 vCPUs (AMD EPYC).", "r²SCAN single point with band energies (33 atoms, 5×5×5 k-mesh, bands at 35 k-points): 28 s on 16 vCPUs (AMD EPYC).", "r²SCAN single point with density of states (33 atoms, 32 k-points, 256-point k-mesh for the density of states): 17 s on 16 vCPUs (AMD EPYC).", "r²SCAN+SOC single point with density of states (33 atoms, 32 k-points, 256-point k-mesh for the density of states): 62 s on 16 vCPUs (AMD EPYC).", "Together these used 81 vCPU-minutes."]}}